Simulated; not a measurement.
{"formula": "Th2Cd3Sn3", "space_group": "Pmmm", "property": "relaxed structure and formation energy", "method": {"name": "r²SCAN", "program": "our DFT code", "known_error": "On alloys and other crystals with few anions or none in our tests, it missed measured formation enthalpies by 0.05 eV per atom and volumes by 1.5% on average. Its competing phases and elements may have used any of our builds. Put on one zero, their energies agreed within 0.13 meV per atom in nine of ten, but about one magnetic run in fifty ended in another state."}, "notes": ["A learned potential took the relaxation's first steps, and DFT finished it. No distortion of lower symmetry was looked for, except any that an order of spins or orbitals brings, so the crystal may be unstable against one.", "The values with spin–orbit coupling rest on a further run, with no atom moved. All the others leave it out. In our tests on ThN and ThTe, the coupling raised the formation energy by 0.01 eV per atom in our DFT code, but by 0.06 and 0.03 in VASP.", "The hull is built from a list of measured and predicted phases of these elements, in the same method. Most of those were relaxed by a learned potential and then loosely by DFT, which in a few left the potential's cell as it was.", "In our tests the cohesive energies of Th to Cm missed by up to 1 eV per atom.", "The states at the Fermi level are averaged over about 0.1 eV.", "A label such as Cd1 counts that element's sites, in the structure's order.", "The formation energy is relative to fcc Th, hcp Cd and grey Sn.", "Our list of phases has no other structure of this formula, so none was compared.", "r²SCAN puts grey tin, the reference for Sn, about 0.1 eV per atom too far below white tin, the metal (against the real difference in Mehl et al., arXiv:2010.07168). So a metal's formation energy can be about 0.1 eV too high for each Sn atom, as our fit to measured intermetallics also finds, with a wide scatter. That changes its energy above the hull only where elemental Sn is a competing phase.", "Thorium has no stable isotope, so this crystal is radioactive."], "structure": {"cell": {"a": 4.698, "b": 4.851, "c": 9.131}, "sites": [["Th", "2q", 0, 0, 0.2567], ["Cd", "1e", 0, 0.5, 0], ["Cd", "2t", 0.5, 0.5, 0.2374], ["Sn", "1b", 0.5, 0, 0], ["Sn", "1d", 0.5, 0, 0.5], ["Sn", "1g", 0, 0.5, 0.5]], "relaxed_in": "r²SCAN", "before_relaxation": {"source": "a calculated one from the Alexandria database", "space_group": "Pmmm", "cell": {"a": 4.733, "b": 4.855, "c": 9.134}, "sites": [["Th", "2q", 0, 0, 0.2557], ["Cd", "1e", 0, 0.5, 0], ["Cd", "2t", 0.5, 0.5, 0.2409], ["Sn", "1b", 0.5, 0, 0], ["Sn", "1d", 0.5, 0, 0.5], ["Sn", "1g", 0, 0.5, 0.5]]}}, "values": {"formation_energy_eV_per_atom": -0.373, "energy_above_hull_meV_per_atom": 29, "cohesive_energy_eV_per_atom": 3.48, "band_gap_eV": 0.0, "states_at_fermi_level_per_eV_per_atom": 0.56, "unenhanced_sommerfeld_coefficient_mJ_per_K2_per_mol_of_atoms": 1.31, "density_g_per_cm3": 9.23, "volume_Å3_per_atom": 26.02, "magnetic_order": "none", "formation_energy_with_spin_orbit_eV_per_atom": -0.372, "band_gap_with_spin_orbit_eV": 0.0, "states_at_fermi_level_with_spin_orbit_per_eV_per_atom": 0.56, "dimensions_of_bonding": 3, "is_polar": false, "nearest_neighbours_Å": {"Cd–Cd": 3.2, "Th–Sn": 3.23, "Cd–Sn": 3.25}, "neighbours": {"Th": "6 Sn (2 at 3.23, 2 at 3.29 and 2 at 3.32 Å) and 6 Cd (2 at 3.37 and 4 at 3.38 Å) [cuboctahedron]", "Cd1": "4 Cd at 3.20 Å, 4 Th at 3.37 Å and 4 Sn at 3.38 Å [cuboctahedron]", "Cd2": "2 Cd at 3.20 Å, 6 Sn (2 at 3.25, 2 at 3.36 and 2 at 3.41 Å) and 4 Th at 3.38 Å [cuboctahedron]", "Sn1": "8 Cd (4 at 3.25 and 4 at 3.38 Å) and 4 Th at 3.32 Å [cuboctahedron]", "Sn2": "4 Th at 3.23 Å, 4 Sn at 3.38 Å and 4 Cd at 3.41 Å [cuboctahedron]", "Sn3": "4 Th at 3.29 Å, 4 Cd at 3.36 Å and 4 Sn at 3.38 Å [cuboctahedron]"}, "lowest_mixture_of_other_formulas": [{"formula": "ThSn2", "space_group": "Cmcm", "share_of_atoms": 0.477, "formation_energy_eV_per_atom": -0.583, "structure_is_from": "the Materials Project"}, {"formula": "ThCd11", "space_group": "Pm-3m", "share_of_atoms": 0.409, "formation_energy_eV_per_atom": -0.122, "structure_is_from": "the Materials Project"}, {"formula": "ThSn", "space_group": "Pbcm", "share_of_atoms": 0.114, "formation_energy_eV_per_atom": -0.648, "structure_is_by_analogy": true}], "energy_above_that_mixture_meV_per_atom": 29}, "notes_on_the_results": {"notes": ["The relaxed crystal is itself among the listed phases, one from Alexandria.", "No lower state came from starting with parallel or opposed spins."]}, "run_times": {"relaxation_and_ground_state": ["The learned potential PET-MAD, first guess at the structure, which DFT may not use (8 atoms): 12 s on 4 vCPUs (AMD EPYC).", "Our DFT code, r²SCAN single point, 10 runs (8 atoms): from 12 s (180 k-points, light settings) to 54 s (450 k-points) on 4 vCPUs (Intel Xeon), summing to 4.9 min.", "Our DFT code, r²SCAN single point, 4 runs (16 atoms, spin-polarised, light settings): from 5 s (96 k-points) to 17 s (80 k-points) on 16 vCPUs, summing to 49 s.", "Our DFT code, r²SCAN relaxation, 2 runs (8 atoms, 4 steps): 11 s (180 k-points) and 16 s (450 k-points) on 16 vCPUs (Intel Xeon).", "Our DFT code, r²SCAN single point with band energies (8 atoms, 216 k-points, bands at 203 k-points): 57 s on 16 vCPUs (Intel Xeon).", "Our DFT code, r²SCAN single point with density of states (8 atoms, 108 k-points, 864-point k-mesh for the density of states): 15 s on 16 vCPUs (Intel Xeon).", "Our DFT code, r²SCAN+SOC single point with density of states (8 atoms, 108 k-points, 864-point k-mesh for the density of states): 37 s on 16 vCPUs (Intel Xeon).", "Together these used 70 vCPU-minutes."]}}